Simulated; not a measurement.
{"series": "Ions by the loss of Cl from MCl3(OH2), in the gas", "what_changes": "the central atom, M", "about": "These values are gathered from the members' own records, and the series may have further members that aren't given here. A pair of members is compared in the methods that have both. The methods disagree on it if two put it in opposite orders, each by more than any stated margin, and it's otherwise too close to tell if one is within that margin. Signs are counted likewise. A percentage is null where the mean size is within the margin. Agreement between methods doesn't show that they're right.", "quantities": [{"quantity": "the threshold at 0 K of dissociative attachment, with the electron on what is lost, in eV"}, {"quantity": "the threshold at 0 K of dissociative ionisation, in eV", "methods_and_checks": ["A threshold is the least energy that an electron has to bring for the parts at rest, with no barrier or resonance calculated, and a negative one means that the step gives out energy. Single points in PySCF, in a triple-zeta basis with diffuse functions (quadruple zeta for CCSD(T)), on ωB97X-D3(BJ) structures, with a shared spin–orbit shift and, unless the value is vertical, zero-point energy. A member may never have been made. Each ion has the lowest form that any start reached. Other isomers weren't searched for, and may lie lower. The check that follows covers only the members that are marked as within it. On 16 measured thresholds of dissociative ionisation (of halomethanes, three hydrides and three carbonyls), ωB97M-V is off by a mean of 0.25 eV (2.1%), which passes the limit of 3% that was set beforehand, as do its trends."], "members": [{"member": "e⁻ + ScCl3(OH2) → ScCl2(OH2)⁺ + Cl + 2 e⁻", "ωB97M-V": 11.48, "PBE0-D3(BJ)": 11.43, "r²SCAN-D4": 11.47, "B2GP-PLYP-D3(BJ)": 11.51, "CCSD(T)": 11.58}, {"member": "e⁻ + YCl3(OH2) → YCl2(OH2)⁺ + Cl + 2 e⁻", "ωB97M-V": 11.27, "PBE0-D3(BJ)": 11.2, "r²SCAN-D4": 11.23, "B2GP-PLYP-D3(BJ)": 11.28, "CCSD(T)": 11.3}, {"member": "e⁻ + LaCl3(OH2) → LaCl2(OH2)⁺ + Cl + 2 e⁻", "ωB97M-V": 10.81, "PBE0-D3(BJ)": 10.74, "r²SCAN-D4": 10.76, "B2GP-PLYP-D3(BJ)": 10.83, "CCSD(T)": 10.78}, {"member": "e⁻ + BCl3(OH2) → BCl2(OH2)⁺ + Cl + 2 e⁻", "ωB97M-V": 10.62, "PBE0-D3(BJ)": 10.62, "r²SCAN-D4": 10.62, "B2GP-PLYP-D3(BJ)": 10.52, "CCSD(T)": 10.63}, {"member": "e⁻ + AlCl3(OH2) → AlCl2(OH2)⁺ + Cl + 2 e⁻", "ωB97M-V": 11.52, "PBE0-D3(BJ)": 11.51, "r²SCAN-D4": 11.56, "B2GP-PLYP-D3(BJ)": 11.46, "CCSD(T)": 11.53}, {"member": "e⁻ + GaCl3(OH2) → GaCl2(OH2)⁺ + Cl + 2 e⁻", "ωB97M-V": 11.28, "PBE0-D3(BJ)": 11.27, "r²SCAN-D4": 11.36, "B2GP-PLYP-D3(BJ)": 11.25, "CCSD(T)": 11.31}, {"member": "e⁻ + InCl3(OH2) → InCl2(OH2)⁺ + Cl + 2 e⁻", "ωB97M-V": 11.1, "PBE0-D3(BJ)": 11.05, "r²SCAN-D4": 11.15, "B2GP-PLYP-D3(BJ)": 11.05, "CCSD(T)": 11.11}, {"member": "e⁻ + SbCl3(OH2) → SbCl2(OH2)⁺ + Cl + 2 e⁻", "ωB97M-V": 10.55, "PBE0-D3(BJ)": 10.58, "r²SCAN-D4": 10.62, "B2GP-PLYP-D3(BJ)": 10.51, "CCSD(T)": 10.53}], "agreement": {"margin": 0.05, "all methods": {"on_each_member's_sign": {"agree": 8, "disagree": 0}, "on_each_pair's_order": {"agree": 25, "disagree": 0, "too_close_to_tell": 3}}, "PBE0-D3(BJ) against ωB97M-V": {"on_each_member's_sign": {"agree": 8, "disagree": 0}, "on_each_pair's_order": {"agree": 25, "disagree": 0, "too_close_to_tell": 3}, "mean_difference": -0.0288, "mean_absolute_difference_as_percent_of_the_mean_size": 0.3, "mean_absolute_difference_in_changes_between_members_as_percent_of_their_mean_size": 9.6}, "r²SCAN-D4 against ωB97M-V": {"on_each_member's_sign": {"agree": 8, "disagree": 0}, "on_each_pair's_order": {"agree": 25, "disagree": 0, "too_close_to_tell": 3}, "mean_difference": 0.0175, "mean_absolute_difference_as_percent_of_the_mean_size": 0.4, "mean_absolute_difference_in_changes_between_members_as_percent_of_their_mean_size": 13.3}, "B2GP-PLYP-D3(BJ) against ωB97M-V": {"on_each_member's_sign": {"agree": 8, "disagree": 0}, "on_each_pair's_order": {"agree": 25, "disagree": 0, "too_close_to_tell": 3}, "mean_difference": -0.0275, "mean_absolute_difference_as_percent_of_the_mean_size": 0.4, "mean_absolute_difference_in_changes_between_members_as_percent_of_their_mean_size": 11.8}, "CCSD(T) against ωB97M-V": {"on_each_member's_sign": {"agree": 8, "disagree": 0}, "on_each_pair's_order": {"agree": 26, "disagree": 0, "too_close_to_tell": 2}, "mean_difference": 0.0175, "mean_absolute_difference_as_percent_of_the_mean_size": 0.3, "mean_absolute_difference_in_changes_between_members_as_percent_of_their_mean_size": 9.6}}}, {"quantity": "the threshold at 0 K of dissociative attachment, with the electron on what remains, in eV"}]}